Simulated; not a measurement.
{"material": "amorphous Zn₀.₉Al₀.₁O₀.₇₆N₀.₁₉ on Si", "family": "amorphous insulators on silicon, germanium and other cubic channels", "design": {"channel": "Si", "host": "Zn", "guest": "Al", "share": 0.1, "nitrogen": 0.2}, "what": "one periodic stack of amorphous Zn₀.₉Al₀.₁O₀.₇₆N₀.₁₉ and Si(001), with two interfaces", "formula": "Al8Zn72N18O73Si88", "method": "A stack is periodic, with two abrupt interfaces on Si(001), and has no native oxide, interlayer, hydrogen or fixed charge. The insulator has just enough extra anions to take the electrons of the faces' cut bonds. The insulator was melted and quenched between the faces by the learned potential PET-MAD, with every mass set to 25 u, under restraints that keep the channel whole, its back bonds free of anions, the anions apart and the film unpolarised. Then r²SCAN relaxed it for up to about eight steps at one k-point, with the channel's inner planes held, and lined up the two sides by the potentials at their atoms. The insulator's edges are medians over 6 cells of the glass alone, which PET-MAD quenched and r²SCAN relaxed. They are from PBE0 with 1/ε∞ of exact exchange, in one snapshot of PET-MAD's zero-point and 300 K vibrations. The channel's edges are HSE06's at r²SCAN's lattice, with the valence edge raised as spin–orbit coupling raises r²SCAN's. The code is our DFT code, but for the channel's lattice and spin–orbit shift and the glass's ε∞, which are VASP's.", "check_against_measurements": {"summary": "This method failed its check, against internal photoemission from one group on 12 channels and photoemission from seven groups on silicon. Between channels, a change in the insulator's conduction edge over the channel's valence edge was 0.68 eV off (root mean square), where 0.5 was allowed and predicting no change gives 0.70. A change of insulator was 0.69 eV off for electrons, against 0.64, and 0.87 for holes, against 0.92. Without silica, both were about twice as far off as predicting no change. Against internal photoemission, the conduction edges of insulators other than silica lay 0.5 eV too low on silicon, on average, and 0.5 eV too high on germanium. Barriers for holes were 0.7 eV too high on average, and Al₂O₃'s and HfO₂'s on silicon 0.9 to 2.3 eV too high. Nine of the alloy channels weren't compared, SiGe among them. The channel's gap, which the barrier for electrons subtracts, is unchecked, as are the density, the permittivity and the bonds.", "properties": {}}, "caveats": ["The potential feels no long-range field, and it sets where the ions near the interface end up, and so the interface's dipole. Melting eight pairs again in r²SCAN moved their mean barriers by up to 0.7 eV, and the standard errors leave that out.", "A stack has a gap if r²SCAN gives it over 0.3 eV at its one k-point. The others are averaged in, and the mean is unsound if they are the majority.", "By our own rule, a cell is partly crystallised if its cations' strongest Bragg peak is over half a perfect crystal's. Glassy ones have 0.15 to 0.4 of it, and some lie between.", "The hybrid's gaps of these glasses can miss those of real films by about 2 eV either way. Silica's is 9.9 eV against a measured 8.9 (Afanas'ev and Stesmans, 2000)."], "this_stack": {"electron_barrier_ev": null, "hole_barrier_ev": null, "r2scan_gap_at_one_k_point_ev": 0.147}, "mean_of_all_stacks": {"electron_barrier_ev": null, "hole_barrier_ev": null, "percent_with_a_gap": 30.0}, "partly_crystallised": false, "strongest_bragg_peak_of_the_cations": 0.181, "mean_atom_of_the_channel_faces": {"bonds_to_insulator_anions": 2.125, "bonds_to_insulator_cations": 0.0, "bonds_along_the_face": 0.0, "share_with_under_four_bonds": 0.0}, "largest_force_left_ev_angstrom": 0.051, "quench_ps": 15.3, "structure_from_learned_potential": {"lattice_angstrom": [[10.88, 0.0, 0.0], [0.0, 10.88, 0.0], [0.0, 0.0, 34.735]], "sites_fractional": [["Si", 0.9471, 0.9499, 0.3918], ["Si", 0.2463, 0.2353, 0.3957], ["Si", 0.0194, 0.5208, 0.3857], ["Si", 0.2313, 0.693, 0.4151], ["Si", 0.5247, 0.0256, 0.3855], ["Si", 0.7385, 0.2274, 0.3869], ["Si", 0.5502, 0.5313, 0.4046], ["Si", 0.751, 0.7371, 0.3827], ["Si", 0.1412, 0.3764, 0.354], ["Si", 0.3686, 0.1242, 0.3508], ["Si", 0.1065, 0.8807, 0.3511], ["Si", 0.3808, 0.6244, 0.3649], ["Si", 0.625, 0.3831, 0.3565], ["Si", 0.879, 0.1142, 0.3509], ["Si", 0.62, 0.8697, 0.35], ["Si", 0.8768, 0.6163, 0.3456], ["Si", 0.006, 0.2511, 0.3148], ["Si", 0.2452, 0.9961, 0.3134], ["Si", 0.0007, 0.7499, 0.311], ["Si", 0.2623, 0.5057, 0.3163], ["Si", 0.4987, 0.2556, 0.3147], ["Si", 0.7478, 0.997, 0.3118], ["Si", 0.4886, 0.7445, 0.3156], ["Si", 0.7445, 0.4926, 0.3118], ["Si", 0.125, 0.125, 0.2741], ["Si", 0.375, 0.375, 0.2741], ["Si", 0.125, 0.625, 0.2741], ["Si", 0.375, 0.875, 0.2741], ["Si", 0.625, 0.125, 0.2741], ["Si", 0.875, 0.375, 0.2741], ["Si", 0.625, 0.625, 0.2741], ["Si", 0.875, 0.875, 0.2741], ["Si", 0.0, 0.0, 0.2349], ["Si", 0.25, 0.25, 0.2349], ["Si", 0.0, 0.5, 0.2349], ["Si", 0.25, 0.75, 0.2349], ["Si", 0.5, 0.0, 0.2349], ["Si", 0.75, 0.25, 0.2349], ["Si", 0.5, 0.5, 0.2349], ["Si", 0.75, 0.75, 0.2349], ["Si", 0.125, 0.375, 0.1958], ["Si", 0.375, 0.125, 0.1958], ["Si", 0.125, 0.875, 0.1958], ["Si", 0.375, 0.625, 0.1958], ["Si", 0.625, 0.375, 0.1958], ["Si", 0.875, 0.125, 0.1958], ["Si", 0.625, 0.875, 0.1958], ["Si", 0.875, 0.625, 0.1958], ["Si", 0.0, 0.25, 0.1566], ["Si", 0.25, 0.0, 0.1566], ["Si", 0.0, 0.75, 0.1566], ["Si", 0.25, 0.5, 0.1566], ["Si", 0.5, 0.25, 0.1566], ["Si", 0.75, 0.0, 0.1566], ["Si", 0.5, 0.75, 0.1566], ["Si", 0.75, 0.5, 0.1566], ["Si", 0.125, 0.125, 0.1175], ["Si", 0.375, 0.375, 0.1175], ["Si", 0.125, 0.625, 0.1175], ["Si", 0.375, 0.875, 0.1175], ["Si", 0.625, 0.125, 0.1175], ["Si", 0.875, 0.375, 0.1175], ["Si", 0.625, 0.625, 0.1175], ["Si", 0.875, 0.875, 0.1175], ["Si", 0.0038, 0.9937, 0.0753], ["Si", 0.2516, 0.251, 0.0784], ["Si", 0.0006, 0.4988, 0.0775], ["Si", 0.2531, 0.7492, 0.074], ["Si", 0.4996, 0.9969, 0.0795], ["Si", 0.7499, 0.2537, 0.077], ["Si", 0.5009, 0.4949, 0.0759], ["Si", 0.756, 0.7467, 0.0784], ["Si", 0.1326, 0.3794, 0.0384], ["Si", 0.3815, 0.1268, 0.0408], ["Si", 0.1314, 0.8747, 0.0303], ["Si", 0.3786, 0.6153, 0.0341], ["Si", 0.6314, 0.3764, 0.0338], ["Si", 0.8587, 0.1106, 0.0395], ["Si", 0.6143, 0.8587, 0.0424], ["Si", 0.8844, 0.6279, 0.0373], ["Si", 0.0551, 0.2509, 0.9917], ["Si", 0.2542, 0.0267, 0.9966], ["Si", 0.0238, 0.7213, 0.9915], ["Si", 0.2352, 0.5119, 0.9932], ["Si", 0.522, 0.2232, 0.9991], ["Si", 0.7102, 0.0002, 0.0049], ["Si", 0.5249, 0.7236, 0.9979], ["Si", 0.7447, 0.5256, 0.9971], ["O", 0.5379, 0.1358, 0.7447], ["O", 0.2397, 0.6374, 0.4589], ["Zn", 0.4325, 0.2778, 0.8153], ["Zn", 0.652, 0.2196, 0.5575], ["N", 0.0836, 0.7318, 0.6095], ["O", 0.8196, 0.7936, 0.7906], ["Zn", 0.7727, 0.7633, 0.9522], ["Zn", 0.7937, 0.0306, 0.608], ["O", 0.4668, 0.2434, 0.9555], ["Al", 0.2466, 0.4699, 0.7979], ["O", 0.8068, 0.6589, 0.5697], ["O", 0.9249, 0.1684, 0.9973], ["O", 0.4597, 0.8018, 0.9643], ["O", 0.5701, 0.9596, 0.8014], ["O", 0.0963, 0.5374, 0.7918], ["O", 0.7968, 0.051, 0.4998], ["O", 0.2496, 0.248, 0.8924], ["Zn", 0.9767, 0.2643, 0.425], ["O", 0.7978, 0.2561, 0.4309], ["O", 0.6244, 0.1941, 0.6726], ["Zn", 0.1455, 0.3871, 0.9097], ["Zn", 0.9294, 0.0005, 0.7274], ["Zn", 0.06, 0.5737, 0.5749], ["O", 0.0122, 0.6449, 0.5248], ["N", 0.0948, 0.7835, 0.8511], ["Zn", 0.4458, 0.2145, 0.6464], ["Zn", 0.7235, 0.6482, 0.7846], ["O", 0.5165, 0.4748, 0.4461], ["Zn", 0.6457, 0.3098, 0.877], ["N", 0.808, 0.2425, 0.889], ["O", 0.0395, 0.153, 0.8367], ["O", 0.4453, 0.0205, 0.6481], ["Zn", 0.9644, 0.2921, 0.5951], ["O", 0.0908, 0.9083, 0.4983], ["Zn", 0.2128, 0.1797, 0.8406], ["Zn", 0.4256, 0.02, 0.7714], ["Zn", 0.4862, 0.5538, 0.7527], ["O", 0.6751, 0.3578, 0.7361], ["O", 0.635, 0.1231, 0.398], ["O", 0.3089, 0.0197, 0.818], ["Zn", 0.0619, 0.5977, 0.8455], ["Zn", 0.9376, 0.1113, 0.5374], ["N", 0.5522, 0.5687, 0.6104], ["Zn", 0.4964, 0.3701, 0.4914], ["Zn", 0.5672, 0.0361, 0.696], ["Zn", 0.9159, 0.7079, 0.7194], ["O", 0.8428, 0.3754, 0.8042], ["Zn", 0.4582, 0.9367, 0.845], ["Zn", 0.1842, 0.892, 0.8127], ["O", 0.1555, 0.1407, 0.9836], ["O", 0.3474, 0.2511, 0.4298], ["O", 0.2032, 0.8936, 0.6762], ["Zn", 0.6455, 0.7164, 0.5921], ["O", 0.5738, 0.8427, 0.5598], ["Zn", 0.4882, 0.9739, 0.5932], ["N", 0.809, 0.4419, 0.6653], ["Zn", 0.778, 0.408, 0.5284], ["N", 0.9546, 0.7419, 0.9462], ["N", 0.542, 0.4551, 0.8925], ["Zn", 0.7022, 0.153, 0.4682], ["O", 0.975, 0.9976, 0.4351], ["O", 0.673, 0.7446, 0.9045], ["O", 0.4854, 0.768, 0.4808], ["Zn", 0.7158, 0.935, 0.5385], ["O", 0.5385, 0.1965, 0.4813], ["O", 0.3056, 0.5523, 0.8369], ["O", 0.0729, 0.6068, 0.6994], ["O", 0.3131, 0.0107, 0.9528], ["Zn", 0.6202, 0.5724, 0.9243], ["N", 0.0972, 0.0703, 0.7393], ["Zn", 0.1617, 0.6485, 0.7473], ["Zn", 0.9091, 0.796, 0.5921], ["O", 0.8461, 0.8402, 0.4019], ["O", 0.3063, 0.5199, 0.7513], ["O", 0.5427, 0.9805, 0.8944], ["N", 0.8226, 0.0818, 0.7669], ["Zn", 0.7753, 0.8657, 0.6736], ["O", 0.3774, 0.3055, 0.6049], ["Zn", 0.9402, 0.4798, 0.7691], ["Al", 0.4618, 0.6025, 0.6554], ["O", 0.6097, 0.1003, 0.986], ["Zn", 0.6998, 0.5061, 0.6299], ["Zn", 0.9142, 0.9183, 0.4839], ["O", 0.8141, 0.4788, 0.9564], ["N", 0.0143, 0.4784, 0.8823], ["O", 0.2358, 0.8428, 0.4213], ["O", 0.7489, 0.8517, 0.6214], ["Zn", 0.0497, 0.8389, 0.6552], ["Zn", 0.9168, 0.1049, 0.8756], ["Zn", 0.9075, 0.3561, 0.8557], ["Zn", 0.4891, 0.5602, 0.8481], ["N", 0.9333, 0.862, 0.6946], ["O", 0.4224, 0.3114, 0.695], ["O", 0.1281, 0.6139, 0.9817], ["Zn", 0.5773, 0.7426, 0.7059], ["O", 0.2716, 0.4488, 0.9516], ["Zn", 0.6627, 0.4062, 0.8018], ["O", 0.6365, 0.0697, 0.5794], ["Zn", 0.1942, 0.1148, 0.923], ["Zn", 0.263, 0.7122, 0.857], ["N", 0.6478, 0.6386, 0.9777], ["O", 0.0987, 0.6421, 0.3993], ["Zn", 0.1633, 0.6323, 0.6518], ["Zn", 0.102, 0.2235, 0.7145], ["O", 0.8394, 0.2664, 0.5513], ["Al", 0.8528, 0.6615, 0.5212], ["Zn", 0.479, 0.0656, 0.9379], ["Al", 0.5594, 0.2655, 0.7159], ["O", 0.8827, 0.1706, 0.6268], ["Zn", 0.8287, 0.2587, 0.7567], ["O", 0.8656, 0.9306, 0.8697], ["O", 0.6514, 0.8925, 0.7145], ["Al", 0.3645, 0.9033, 0.6739], ["Zn", 0.1402, 0.7392, 0.5008], ["Zn", 0.197, 0.3194, 0.5459], ["N", 0.6788, 0.6365, 0.4163], ["N", 0.8218, 0.5832, 0.7411], ["O", 0.472, 0.0033, 0.429], ["Zn", 0.7036, 0.9135, 0.8856], ["Zn", 0.7803, 0.2676, 0.6583], ["O", 0.3633, 0.9523, 0.7234], ["Al", 0.196, 0.9394, 0.7271], ["O", 0.6012, 0.3752, 0.5403], ["Zn", 0.7203, 0.922, 0.7703], ["Zn", 0.3141, 0.5574, 0.5018], ["N", 0.0977, 0.4048, 0.5857], ["Zn", 0.659, 0.126, 0.7958], ["O", 0.7905, 0.7891, 0.4952], ["O", 0.2792, 0.696, 0.537], ["Zn", 0.2164, 0.8035, 0.5811], ["Al", 0.4139, 0.1322, 0.457], ["Zn", 0.2907, 0.4241, 0.7029], ["O", 0.3451, 0.4039, 0.5234], ["Zn", 0.3777, 0.8724, 0.4548], ["O", 0.0307, 0.3134, 0.9502], ["O", 0.7888, 0.5373, 0.4944], ["Zn", 0.9997, 0.1036, 0.7874], ["O", 0.9526, 0.4473, 0.4219], ["Zn", 0.4159, 0.3852, 0.9246], ["Zn", 0.8012, 0.5185, 0.4401], ["N", 0.5932, 0.2572, 0.8252], ["O", 0.8867, 0.9535, 0.5637], ["Zn", 0.9301, 0.8229, 0.8293], ["O", 0.4231, 0.7674, 0.8634], ["O", 0.0418, 0.0244, 0.9163], ["O", 0.1475, 0.346, 0.6772], ["N", 0.5782, 0.5643, 0.7993], ["Zn", 0.0189, 0.8463, 0.9026], ["Zn", 0.9249, 0.0358, 0.9552], ["O", 0.1231, 0.1751, 0.4168], ["O", 0.9689, 0.3362, 0.7321], ["Zn", 0.2245, 0.3785, 0.6256], ["O", 0.3033, 0.0357, 0.479], ["O", 0.1099, 0.1643, 0.5355], ["Al", 0.7202, 0.4948, 0.71], ["Zn", 0.6461, 0.7303, 0.4662], ["Zn", 0.4962, 0.7972, 0.9125], ["Zn", 0.1483, 0.0025, 0.45], ["Zn", 0.8572, 0.3248, 0.9336], ["Zn", 0.2113, 0.0214, 0.5301], ["O", 0.4406, 0.7653, 0.6638], ["O", 0.273, 0.311, 0.8038], ["O", 0.311, 0.5378, 0.6549], ["O", 0.3251, 0.932, 0.5651], ["Zn", 0.9838, 0.4456, 0.6863], ["O", 0.7798, 0.9458, 0.9658], ["Zn", 0.4284, 0.7949, 0.533], ["N", 0.5631, 0.5715, 0.7], ["Zn", 0.9547, 0.577, 0.9241], ["Zn", 0.4764, 0.432, 0.5798], ["O", 0.1717, 0.8193, 0.7609]]}, "structure_after_r2scan": {"lattice_angstrom": [[10.88, 0.0, 0.0], [0.0, 10.88, 0.0], [0.0, 0.0, 34.735]], "sites_fractional": [["Si", 0.9576, 0.9463, 0.39], ["Si", 0.2497, 0.2358, 0.397], ["Si", 0.0213, 0.5224, 0.3873], ["Si", 0.2297, 0.6982, 0.4166], ["Si", 0.5259, 0.0248, 0.3875], ["Si", 0.7377, 0.2279, 0.3872], ["Si", 0.5503, 0.5352, 0.4055], ["Si", 0.7548, 0.7396, 0.3834], ["Si", 0.1439, 0.3781, 0.355], ["Si", 0.3675, 0.1202, 0.3518], ["Si", 0.1234, 0.8635, 0.3528], ["Si", 0.3796, 0.628, 0.367], ["Si", 0.624, 0.3846, 0.3568], ["Si", 0.8796, 0.1145, 0.3518], ["Si", 0.6216, 0.8709, 0.3509], ["Si", 0.8796, 0.6174, 0.346], ["Si", 0.0069, 0.2517, 0.3153], ["Si", 0.2419, 0.9943, 0.3133], ["Si", 0.0024, 0.7525, 0.3109], ["Si", 0.2625, 0.5084, 0.3166], ["Si", 0.4975, 0.2535, 0.3152], ["Si", 0.7482, 0.9979, 0.3121], ["Si", 0.4891, 0.7453, 0.3161], ["Si", 0.7459, 0.4937, 0.3121], ["Si", 0.125, 0.125, 0.2741], ["Si", 0.375, 0.375, 0.2741], ["Si", 0.125, 0.625, 0.2741], ["Si", 0.375, 0.875, 0.2741], ["Si", 0.625, 0.125, 0.2741], ["Si", 0.875, 0.375, 0.2741], ["Si", 0.625, 0.625, 0.2741], ["Si", 0.875, 0.875, 0.2741], ["Si", 0.0, 0.0, 0.2349], ["Si", 0.25, 0.25, 0.2349], ["Si", 0.0, 0.5, 0.2349], ["Si", 0.25, 0.75, 0.2349], ["Si", 0.5, 0.0, 0.2349], ["Si", 0.75, 0.25, 0.2349], ["Si", 0.5, 0.5, 0.2349], ["Si", 0.75, 0.75, 0.2349], ["Si", 0.125, 0.375, 0.1958], ["Si", 0.375, 0.125, 0.1958], ["Si", 0.125, 0.875, 0.1958], ["Si", 0.375, 0.625, 0.1958], ["Si", 0.625, 0.375, 0.1958], ["Si", 0.875, 0.125, 0.1958], ["Si", 0.625, 0.875, 0.1958], ["Si", 0.875, 0.625, 0.1958], ["Si", 0.0, 0.25, 0.1566], ["Si", 0.25, 0.0, 0.1566], ["Si", 0.0, 0.75, 0.1566], ["Si", 0.25, 0.5, 0.1566], ["Si", 0.5, 0.25, 0.1566], ["Si", 0.75, 0.0, 0.1566], ["Si", 0.5, 0.75, 0.1566], ["Si", 0.75, 0.5, 0.1566], ["Si", 0.125, 0.125, 0.1175], ["Si", 0.375, 0.375, 0.1175], ["Si", 0.125, 0.625, 0.1175], ["Si", 0.375, 0.875, 0.1175], ["Si", 0.625, 0.125, 0.1175], ["Si", 0.875, 0.375, 0.1175], ["Si", 0.625, 0.625, 0.1175], ["Si", 0.875, 0.875, 0.1175], ["Si", 0.0044, 0.9951, 0.0758], ["Si", 0.2507, 0.2517, 0.0787], ["Si", 0.9985, 0.501, 0.0782], ["Si", 0.2519, 0.7499, 0.0746], ["Si", 0.4985, 0.9985, 0.0798], ["Si", 0.7489, 0.2553, 0.0776], ["Si", 0.5003, 0.4956, 0.0765], ["Si", 0.7534, 0.7493, 0.0788], ["Si", 0.129, 0.3805, 0.0399], ["Si", 0.3811, 0.129, 0.0412], ["Si", 0.1312, 0.8771, 0.031], ["Si", 0.3755, 0.6145, 0.0354], ["Si", 0.6314, 0.38, 0.0345], ["Si", 0.8583, 0.1121, 0.0413], ["Si", 0.611, 0.86, 0.0426], ["Si", 0.882, 0.6316, 0.0385], ["Si", 0.0513, 0.2534, 0.9932], ["Si", 0.253, 0.031, 0.9971], ["Si", 0.0204, 0.7258, 0.9932], ["Si", 0.23, 0.5138, 0.9949], ["Si", 0.5207, 0.2276, 0.0001], ["Si", 0.7088, 0.0044, 0.0066], ["Si", 0.5191, 0.7243, 0.9992], ["Si", 0.7433, 0.5308, 0.9981], ["O", 0.5279, 0.1561, 0.7461], ["O", 0.2383, 0.6404, 0.4605], ["Zn", 0.4234, 0.2982, 0.8162], ["Zn", 0.6503, 0.2404, 0.5604], ["N", 0.0735, 0.7514, 0.6103], ["O", 0.8011, 0.8128, 0.7956], ["Zn", 0.7692, 0.7693, 0.9532], ["Zn", 0.7826, 0.0505, 0.6085], ["O", 0.4656, 0.2499, 0.9566], ["Al", 0.2346, 0.4863, 0.798], ["O", 0.7986, 0.6794, 0.5695], ["O", 0.9211, 0.1723, 0.9993], ["O", 0.446, 0.7949, 0.9658], ["O", 0.5594, 0.9781, 0.8024], ["O", 0.0842, 0.5526, 0.7923], ["O", 0.8024, 0.0627, 0.4989], ["O", 0.2534, 0.2622, 0.8949], ["Zn", 0.977, 0.2627, 0.4243], ["O", 0.7977, 0.2606, 0.4308], ["O", 0.6171, 0.2167, 0.6748], ["Zn", 0.1398, 0.3984, 0.9108], ["Zn", 0.9177, 0.0242, 0.728], ["Zn", 0.0556, 0.59, 0.5747], ["O", 0.007, 0.6572, 0.525], ["N", 0.0865, 0.7944, 0.8533], ["Zn", 0.445, 0.236, 0.6458], ["Zn", 0.7102, 0.6673, 0.7858], ["O", 0.5185, 0.483, 0.4481], ["Zn", 0.6413, 0.3244, 0.8781], ["N", 0.8012, 0.2512, 0.8901], ["O", 0.0267, 0.1919, 0.8394], ["O", 0.4358, 0.0433, 0.6509], ["Zn", 0.9627, 0.306, 0.5948], ["O", 0.089, 0.9163, 0.5007], ["Zn", 0.2062, 0.1956, 0.8412], ["Zn", 0.4158, 0.0391, 0.7721], ["Zn", 0.4751, 0.5758, 0.7529], ["O", 0.6624, 0.38, 0.7375], ["O", 0.6332, 0.1262, 0.4006], ["O", 0.2987, 0.0358, 0.8204], ["Zn", 0.0531, 0.6074, 0.8468], ["Zn", 0.9361, 0.1275, 0.5368], ["N", 0.5404, 0.5943, 0.6098], ["Zn", 0.4924, 0.3748, 0.4927], ["Zn", 0.5602, 0.0571, 0.6962], ["Zn", 0.9038, 0.7261, 0.719], ["O", 0.8331, 0.3934, 0.8049], ["Zn", 0.4482, 0.9468, 0.845], ["Zn", 0.1677, 0.9109, 0.8131], ["O", 0.1529, 0.1441, 0.9866], ["O", 0.354, 0.2491, 0.4306], ["O", 0.1899, 0.9205, 0.6773], ["Zn", 0.6368, 0.7407, 0.5919], ["O", 0.5738, 0.876, 0.5593], ["Zn", 0.4792, 0.0038, 0.594], ["N", 0.7951, 0.4649, 0.6658], ["Zn", 0.7725, 0.4245, 0.5279], ["N", 0.9514, 0.7504, 0.9485], ["N", 0.5308, 0.4662, 0.8934], ["Zn", 0.7006, 0.1609, 0.4681], ["O", 0.9851, 0.9954, 0.4336], ["O", 0.6644, 0.7533, 0.9074], ["O", 0.4783, 0.7446, 0.4864], ["Zn", 0.7229, 0.9406, 0.5353], ["O", 0.5379, 0.2005, 0.4841], ["O", 0.2922, 0.5646, 0.8382], ["O", 0.0599, 0.625, 0.6998], ["O", 0.3102, 0.0186, 0.9532], ["Zn", 0.6074, 0.5822, 0.9256], ["N", 0.086, 0.0911, 0.7417], ["Zn", 0.1502, 0.6656, 0.7475], ["Zn", 0.9011, 0.8136, 0.5932], ["O", 0.8519, 0.8408, 0.4023], ["O", 0.2943, 0.5392, 0.752], ["O", 0.5351, 0.986, 0.8955], ["N", 0.8141, 0.101, 0.7699], ["Zn", 0.7639, 0.8855, 0.6749], ["O", 0.3731, 0.3292, 0.6057], ["Zn", 0.9278, 0.4977, 0.769], ["Al", 0.4494, 0.6253, 0.655], ["O", 0.6113, 0.1077, 0.9886], ["Zn", 0.6885, 0.529, 0.629], ["Zn", 0.9153, 0.9273, 0.4812], ["O", 0.8164, 0.4845, 0.9589], ["N", 0.0075, 0.4859, 0.8841], ["O", 0.2435, 0.8465, 0.4267], ["O", 0.742, 0.8673, 0.6226], ["Zn", 0.039, 0.8611, 0.6556], ["Zn", 0.9073, 0.113, 0.8756], ["Zn", 0.9105, 0.3566, 0.8541], ["Zn", 0.4779, 0.5753, 0.8493], ["N", 0.9233, 0.8825, 0.6959], ["O", 0.4119, 0.3306, 0.6957], ["O", 0.1238, 0.6174, 0.9845], ["Zn", 0.5601, 0.7658, 0.7065], ["O", 0.2671, 0.4538, 0.9534], ["Zn", 0.6527, 0.4241, 0.8021], ["O", 0.6205, 0.1093, 0.5906], ["Zn", 0.1901, 0.126, 0.9235], ["Zn", 0.2544, 0.7274, 0.8569], ["N", 0.6447, 0.6429, 0.9798], ["O", 0.094, 0.6434, 0.4038], ["Zn", 0.149, 0.6496, 0.6518], ["Zn", 0.0902, 0.2424, 0.7148], ["O", 0.8352, 0.2824, 0.551], ["Al", 0.8491, 0.6768, 0.5215], ["Zn", 0.4726, 0.0824, 0.9355], ["Al", 0.5479, 0.2859, 0.7171], ["O", 0.8773, 0.1904, 0.6278], ["Zn", 0.8161, 0.277, 0.7569], ["O", 0.8601, 0.9389, 0.8731], ["O", 0.6404, 0.9129, 0.7161], ["Al", 0.3513, 0.9266, 0.6749], ["Zn", 0.1409, 0.7435, 0.5005], ["Zn", 0.1981, 0.3436, 0.5464], ["N", 0.6803, 0.6387, 0.4167], ["N", 0.809, 0.604, 0.7422], ["O", 0.4785, 0.999, 0.432], ["Zn", 0.6951, 0.9166, 0.8847], ["Zn", 0.7708, 0.2895, 0.6571], ["O", 0.3503, 0.9684, 0.7254], ["Al", 0.1833, 0.9588, 0.7284], ["O", 0.5994, 0.3933, 0.5408], ["Zn", 0.7116, 0.9405, 0.7712], ["Zn", 0.3526, 0.5935, 0.5001], ["N", 0.0936, 0.4224, 0.5867], ["Zn", 0.6481, 0.1451, 0.7965], ["O", 0.7853, 0.8037, 0.4956], ["O", 0.2779, 0.716, 0.5393], ["Zn", 0.207, 0.8209, 0.5812], ["Al", 0.4177, 0.1312, 0.4588], ["Zn", 0.2812, 0.4444, 0.7029], ["O", 0.3511, 0.4343, 0.5259], ["Zn", 0.3868, 0.8678, 0.459], ["O", 0.0296, 0.3142, 0.9516], ["O", 0.7797, 0.5562, 0.4939], ["Zn", 0.9918, 0.1246, 0.7901], ["O", 0.9548, 0.4475, 0.4236], ["Zn", 0.4013, 0.3823, 0.9213], ["Zn", 0.8038, 0.5211, 0.4395], ["N", 0.5837, 0.2753, 0.8268], ["O", 0.8784, 0.9746, 0.5657], ["Zn", 0.927, 0.842, 0.8293], ["O", 0.416, 0.7773, 0.8647], ["O", 0.0392, 0.036, 0.9175], ["O", 0.1363, 0.3662, 0.678], ["N", 0.5648, 0.5811, 0.8002], ["Zn", 0.0145, 0.8565, 0.9041], ["Zn", 0.9136, 0.0502, 0.9531], ["O", 0.1282, 0.1805, 0.4201], ["O", 0.9556, 0.3543, 0.7321], ["Zn", 0.2201, 0.3968, 0.6265], ["O", 0.3094, 0.0356, 0.4819], ["O", 0.1087, 0.1836, 0.5375], ["Al", 0.7064, 0.5166, 0.7105], ["Zn", 0.6435, 0.713, 0.4693], ["Zn", 0.4855, 0.8087, 0.9141], ["Zn", 0.1553, 0.9984, 0.451], ["Zn", 0.8576, 0.3358, 0.9329], ["Zn", 0.2067, 0.0383, 0.5307], ["O", 0.425, 0.7872, 0.6647], ["O", 0.263, 0.3278, 0.8046], ["O", 0.2994, 0.5588, 0.6557], ["O", 0.3193, 0.9525, 0.5683], ["Zn", 0.9712, 0.4628, 0.6857], ["O", 0.7779, 0.9527, 0.9674], ["Zn", 0.4238, 0.8196, 0.5374], ["N", 0.5501, 0.5936, 0.7001], ["Zn", 0.9508, 0.588, 0.9247], ["Zn", 0.4638, 0.4587, 0.5768], ["O", 0.1581, 0.8363, 0.7615]]}, "definitions": "The barrier for holes is the channel's valence edge less the insulator's, and that for electrons is the insulator's conduction edge less the channel's. By our own rule, the glass's valence edge passes over one filled level for every 20 anions, which in oxides usually puts it 0.2 to 0.7 eV under the highest, and with nitrogen can put it further. Its conduction edge passes over up to as many empty levels that are spread over fewer than ten atoms.", "notes_on_the_results": {"why_null": "Most of this design's stacks have no gap, so charge can cross their interfaces and pin the line-up. The mean barriers are left null, as are those of each stack with no gap."}, "run_times": ["r²SCAN and HSE06 on the channel's crystal in our DFT code (8 atoms): 26 s on 16 vCPUs (Intel Xeon).", "melt, quench and vibrations of the glass with PET-MAD, 6 runs (137 atoms): 1,464 to 2,942 s each on 4 vCPUs (AMD EPYC, Intel Xeon).", "r²SCAN relaxation of the glass in our DFT code, 6 runs (137 atoms): 277 to 1,744 s each on 16 vCPUs (Intel Xeon).", "levels of the glass in our DFT code, once with HSE06 and twice with dielectric-dependent PBE0, 6 runs (137 atoms): 796 to 1,626 s each on 16 vCPUs (Intel Xeon).", "melt and quench of the insulator on the channel with PET-MAD, 10 runs (259 atoms): 1,018 to 1,546 s each on 16 vCPUs (AMD EPYC, Intel Xeon).", "r²SCAN relaxation of the stack in our DFT code, 10 runs (259 atoms): 207 to 738 s each on 16 vCPUs (AMD EPYC, Intel Xeon)."]}